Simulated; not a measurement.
{"material": "amorphous Y₁O₀.₉₁N₀.₃₉ on monolayer MoS₂", "family": "amorphous insulators on monolayer channels", "design": {"channel": "MoS2", "host": "Y", "guest": null, "share": 0.5, "nitrogen": 0.3}, "what": "one periodic stack of amorphous Y₁O₀.₉₁N₀.₃₉ and monolayer MoS₂, with two interfaces", "formula": "Mo12Y48H8N20O46S24", "method": "A stack is periodic, with one perfect trigonal prismatic sheet of 12 formula units between the two faces of a film of the insulator. The film was melted and quenched alone by the learned potential PET-MAD, with every mass set to 25 u, and four hydrogens on each face, which extra anions balance (two H₂O in an oxide). Restraints kept it within 21 Å, the anions apart, and each hydrogen on an anion near its face. That potential, with D3's dispersion, laid the sheet on the film and set the stack's height. Then r²SCAN+rVV10 relaxed its atoms for up to about eight steps at Γ, and r²SCAN at one other k-point lined up the sheet and the film's middle by the potentials at their atoms. The insulator's edges are medians over 6 cells of the glass alone, which PET-MAD quenched and r²SCAN relaxed. They are from PBE0 with 1/ε∞ of exact exchange, in one snapshot of PET-MAD's zero-point and 300 K vibrations. The sheet is cut from the 2H crystal, as r²SCAN+rVV10 relaxes that. Its edges are the free sheet's in HSE06, each moved as spin–orbit coupling moves r²SCAN's. The code is our DFT code, but for the crystal, the spin–orbit shifts and the glass's ε∞, which are VASP's.", "check_against_measurements": {"summary": "This method failed its check, against 20 barriers for holes by photoemission on MoS₂ and WS₂ of one or more layers. A change of insulator was 1.31 eV off (root mean square), where 0.5 was allowed and predicting no change gives 1.28. The values were 1.0 eV off, and the worst, one each of TiO₂ and ZnO, 2.5 eV. Three changes of channel on silica were 0.95 eV off, against 0.57. Six conduction edges by internal photoemission were from 0.4 eV too low to 1.4 eV too high. These figures are from before hydrogen was tethered to the anions in the melt. The channel's gap, which the barrier for electrons subtracts, is unchecked, as are the density, the permittivity and the bonds.", "properties": {}}, "caveats": ["The barriers rest on the dipoles of the film's faces, which the potential and the assumed amount of hydrogen set, and the standard errors leave that out. The potential feels no long-range field, and nothing keeps a film unpolarised. So a stack's barriers are for the film's middle, between faces whose own can differ by 2 eV. An insulator that is grown on a sheet may meet it quite differently, and its screening of the sheet's gap isn't included.", "A stack has a gap if r²SCAN gives it over 0.3 eV at its one k-point. The others are averaged in, and the mean is unsound if they are the majority.", "By our own rule, a cell is partly crystallised if its cations' strongest Bragg peak is over half a perfect crystal's. Glassy ones have 0.15 to 0.4 of it, and some lie between.", "The hybrid's gaps of these glasses can miss those of real films by about 2 eV either way. Silica's is 9.9 eV against a measured 8.9 (Afanas'ev and Stesmans, 2000).", "The quick quench leaves defects in some films, such as molecules of water, or silicon with under four anions."], "caution": "Some of these results are doubtful; see the notes after them.", "this_stack": {"electron_barrier_ev": null, "hole_barrier_ev": null, "r2scan_gap_at_one_k_point_ev": 0.11}, "mean_of_all_stacks": {"electron_barrier_ev": null, "hole_barrier_ev": null, "percent_with_a_gap": 18.75}, "partly_crystallised": false, "strongest_bragg_peak_of_the_cations": 0.464, "closest_pair_across_without_hydrogen": {"atoms": "S–N", "angstrom": 2.94}, "hydrogens_on_no_anion": 0, "oxygens_with_two_or_more_hydrogens": 0, "quench_ps": 15.0, "structure_from_learned_potential": {"lattice_angstrom": [[11.0, 0.0, 0.0], [-5.5, 9.526, 0.0], [0.0, 0.0, 25.619]], "sites_fractional": [["Mo", 0.1578, 0.6668, 0.058], ["S", 0.8245, 0.3342, 0.9986], ["S", 0.8293, 0.3339, 0.12], ["Mo", 0.3256, 0.9977, 0.0598], ["S", 0.9897, 0.6646, 0.9977], ["S", 0.9937, 0.668, 0.1198], ["Mo", 0.1602, 0.1663, 0.057], ["S", 0.8252, 0.8304, 0.9978], ["S", 0.8264, 0.8329, 0.1195], ["Mo", 0.3253, 0.5009, 0.0575], ["S", 0.9916, 0.1658, 0.9968], ["S", 0.9939, 0.1674, 0.1176], ["Mo", 0.4932, 0.8324, 0.0596], ["S", 0.1584, 0.5006, 0.9964], ["S", 0.1574, 0.5023, 0.1166], ["Mo", 0.4925, 0.3334, 0.0605], ["S", 0.1609, 0.998, 0.9972], ["S", 0.1561, 0.9979, 0.1181], ["Mo", 0.6582, 0.6666, 0.0595], ["S", 0.3287, 0.3342, 0.9974], ["S", 0.3239, 0.3338, 0.118], ["Mo", 0.8252, 0.9976, 0.0583], ["S", 0.4936, 0.668, 0.9978], ["S", 0.4905, 0.6652, 0.1198], ["Mo", 0.6625, 0.166, 0.0604], ["S", 0.3271, 0.8332, 0.9993], ["S", 0.325, 0.8311, 0.1204], ["Mo", 0.826, 0.5001, 0.0601], ["S", 0.4957, 0.1657, 0.0013], ["S", 0.4934, 0.1656, 0.121], ["Mo", 0.9914, 0.8309, 0.0581], ["S", 0.657, 0.4986, 0.0007], ["S", 0.6591, 0.5014, 0.1213], ["Mo", 0.9925, 0.3347, 0.0576], ["S", 0.659, 0.9994, 0.9985], ["S", 0.6613, 0.9981, 0.1204], ["Y", 0.1856, 0.4625, 0.8024], ["Y", 0.9235, 0.3806, 0.4485], ["O", 0.8103, 0.9798, 0.3574], ["N", 0.2113, 0.917, 0.3158], ["O", 0.2977, 0.6508, 0.49], ["O", 0.7151, 0.1809, 0.5796], ["O", 0.9738, 0.2472, 0.8032], ["N", 0.5252, 0.0974, 0.6824], ["Y", 0.7286, 0.905, 0.2679], ["Y", 0.9128, 0.6395, 0.6079], ["O", 0.3376, 0.9869, 0.778], ["O", 0.4268, 0.2263, 0.8926], ["N", 0.8695, 0.0683, 0.6937], ["Y", 0.2576, 0.4643, 0.5394], ["O", 0.2798, 0.957, 0.4914], ["Y", 0.9594, 0.525, 0.3245], ["O", 0.0496, 0.1165, 0.4805], ["O", 0.2121, 0.1026, 0.6924], ["O", 0.3362, 0.3425, 0.4999], ["Y", 0.6864, 0.5477, 0.266], ["Y", 0.5968, 0.6257, 0.6251], ["O", 0.4578, 0.8923, 0.5664], ["Y", 0.8799, 0.9546, 0.438], ["O", 0.3253, 0.1766, 0.387], ["O", 0.5253, 0.4413, 0.4201], ["Y", 0.3027, 0.6225, 0.6891], ["O", 0.6952, 0.5147, 0.5816], ["O", 0.0758, 0.8307, 0.8374], ["N", 0.7402, 0.5294, 0.8794], ["O", 0.9416, 0.94, 0.2546], ["Y", 0.9697, 0.2131, 0.3442], ["O", 0.6266, 0.9223, 0.7918], ["O", 0.54, 0.7846, 0.6844], ["O", 0.9974, 0.6566, 0.5264], ["Y", 0.932, 0.3192, 0.7142], ["O", 0.1047, 0.8829, 0.5962], ["O", 0.2425, 0.7856, 0.6839], ["Y", 0.5125, 0.4219, 0.8449], ["Y", 0.7009, 0.2001, 0.2701], ["N", 0.1672, 0.3855, 0.7179], ["Y", 0.6025, 0.315, 0.384], ["O", 0.2785, 0.1679, 0.2193], ["Y", 0.2861, 0.3314, 0.4162], ["N", 0.8191, 0.2955, 0.3599], ["N", 0.5828, 0.6808, 0.2872], ["Y", 0.4342, 0.2055, 0.7412], ["Y", 0.6291, 0.0384, 0.3932], ["N", 0.8208, 0.626, 0.34], ["Y", 0.3511, 0.5067, 0.2925], ["Y", 0.993, 0.8595, 0.325], ["O", 0.5133, 0.6061, 0.5452], ["O", 0.3372, 0.5194, 0.6223], ["O", 0.5763, 0.9672, 0.2517], ["N", 0.8148, 0.7299, 0.6697], ["Y", 0.375, 0.864, 0.2974], ["Y", 0.0774, 0.1368, 0.758], ["O", 0.1723, 0.2447, 0.31], ["Y", 0.1337, 0.7394, 0.7692], ["O", 0.5293, 0.1333, 0.4375], ["Y", 0.9108, 0.1549, 0.5408], ["Y", 0.5302, 0.0909, 0.5215], ["Y", 0.619, 0.6377, 0.3772], ["O", 0.4098, 0.8513, 0.3844], ["O", 0.9119, 0.9556, 0.7982], ["O", 0.5247, 0.406, 0.6788], ["Y", 0.4685, 0.9192, 0.7411], ["Y", 0.3418, 0.1621, 0.301], ["O", 0.2166, 0.6156, 0.3123], ["Y", 0.2249, 0.7747, 0.533], ["O", 0.0357, 0.8861, 0.4108], ["N", 0.8179, 0.4394, 0.2507], ["Y", 0.6242, 0.2991, 0.6242], ["Y", 0.5868, 0.4849, 0.5015], ["Y", 0.7477, 0.5268, 0.7281], ["O", 0.5072, 0.3934, 0.3073], ["Y", 0.2776, 0.0202, 0.8527], ["Y", 0.2648, 0.3056, 0.652], ["O", 0.2814, 0.2064, 0.8023], ["N", 0.9654, 0.5085, 0.7719], ["N", 0.2035, 0.4138, 0.2195], ["O", 0.4025, 0.9026, 0.8797], ["O", 0.8472, 0.4483, 0.6628], ["N", 0.726, 0.7274, 0.4583], ["O", 0.3843, 0.5419, 0.3773], ["O", 0.885, 0.1641, 0.2644], ["Y", 0.289, 0.975, 0.4046], ["Y", 0.6063, 0.8193, 0.5159], ["O", 0.1024, 0.3696, 0.4054], ["Y", 0.0751, 0.1657, 0.2303], ["O", 0.7079, 0.6596, 0.7843], ["N", 0.4223, 0.1715, 0.5775], ["Y", 0.9095, 0.6707, 0.4492], ["Y", 0.6531, 0.9972, 0.6323], ["Y", 0.9569, 0.9691, 0.632], ["O", 0.3819, 0.5254, 0.8486], ["O", 0.7339, 0.1871, 0.8794], ["Y", 0.2155, 0.1176, 0.5313], ["N", 0.5188, 0.1198, 0.325], ["O", 0.704, 0.8391, 0.8801], ["Y", 0.8445, 0.759, 0.8516], ["N", 0.7322, 0.0381, 0.4712], ["N", 0.7645, 0.9168, 0.5811], ["N", 0.6224, 0.3514, 0.7859], ["O", 0.0382, 0.5911, 0.4104], ["O", 0.0301, 0.3764, 0.5203], ["Y", 0.8016, 0.3894, 0.836], ["Y", 0.2535, 0.6239, 0.4021], ["Y", 0.4825, 0.7543, 0.8503], ["Y", 0.7436, 0.8443, 0.735], ["O", 0.7552, 0.4386, 0.4589], ["Y", 0.8023, 0.0469, 0.8437], ["Y", 0.3037, 0.994, 0.641], ["N", 0.1086, 0.1871, 0.5908], ["N", 0.3105, 0.6907, 0.7786], ["H", 0.2964, 0.1249, 0.19], ["H", 0.1442, 0.4611, 0.2182], ["H", 0.2634, 0.448, 0.1868], ["H", 0.8627, 0.4541, 0.2145], ["H", 0.3957, 0.8961, 0.9175], ["H", 0.6495, 0.148, 0.9001], ["H", 0.4693, 0.2314, 0.926], ["H", 0.7587, 0.5299, 0.9185]]}, "structure_after_r2scan": {"lattice_angstrom": [[11.0, 0.0, 0.0], [-5.5, 9.526, 0.0], [0.0, 0.0, 25.619]], "sites_fractional": [["Mo", 0.1235, 0.6414, 0.0571], ["S", 0.7896, 0.3082, 0.9976], ["S", 0.7936, 0.3082, 0.1196], ["Mo", 0.2916, 0.9741, 0.0592], ["S", 0.9561, 0.6409, 0.9971], ["S", 0.959, 0.6418, 0.1194], ["Mo", 0.1261, 0.1419, 0.0574], ["S", 0.7917, 0.8066, 0.9973], ["S", 0.791, 0.8069, 0.1197], ["Mo", 0.291, 0.475, 0.0564], ["S", 0.9576, 0.14, 0.9966], ["S", 0.9596, 0.1427, 0.1186], ["Mo", 0.4593, 0.8088, 0.0583], ["S", 0.1235, 0.4749, 0.9954], ["S", 0.1233, 0.4756, 0.1164], ["Mo", 0.4577, 0.3073, 0.059], ["S", 0.1261, 0.9741, 0.9971], ["S", 0.1236, 0.9744, 0.1188], ["Mo", 0.6249, 0.6414, 0.0583], ["S", 0.2932, 0.3076, 0.9964], ["S", 0.2911, 0.31, 0.1177], ["Mo", 0.7914, 0.973, 0.0581], ["S", 0.46, 0.6436, 0.9964], ["S", 0.457, 0.6405, 0.1184], ["Mo", 0.6266, 0.1403, 0.0594], ["S", 0.292, 0.809, 0.9979], ["S", 0.2906, 0.8059, 0.1193], ["Mo", 0.7913, 0.4747, 0.059], ["S", 0.4598, 0.1393, 0.9998], ["S", 0.4592, 0.1408, 0.1204], ["Mo", 0.9575, 0.8074, 0.0584], ["S", 0.6232, 0.4733, 0.9985], ["S", 0.6246, 0.4752, 0.1202], ["Mo", 0.9578, 0.3084, 0.057], ["S", 0.6262, 0.9752, 0.9974], ["S", 0.626, 0.9729, 0.1198], ["Y", 0.2051, 0.4536, 0.8038], ["Y", 0.9518, 0.4227, 0.459], ["O", 0.8176, 0.9999, 0.3588], ["N", 0.2237, 0.9344, 0.3142], ["O", 0.3038, 0.6582, 0.4896], ["O", 0.7199, 0.1819, 0.5799], ["O", 0.9788, 0.2524, 0.8032], ["N", 0.5327, 0.0976, 0.6823], ["Y", 0.7433, 0.928, 0.2723], ["Y", 0.9176, 0.629, 0.6056], ["O", 0.3492, 0.9909, 0.7787], ["O", 0.4399, 0.2367, 0.8925], ["N", 0.8816, 0.0654, 0.6939], ["Y", 0.2759, 0.4814, 0.54], ["O", 0.2829, 0.9634, 0.4904], ["Y", 0.9742, 0.5439, 0.3254], ["O", 0.0603, 0.134, 0.4788], ["O", 0.2207, 0.1011, 0.6923], ["O", 0.3496, 0.3557, 0.4996], ["Y", 0.6993, 0.5676, 0.2681], ["Y", 0.6016, 0.6181, 0.6264], ["O", 0.4639, 0.895, 0.5673], ["Y", 0.8882, 0.9698, 0.4382], ["O", 0.3348, 0.1916, 0.3872], ["O", 0.5352, 0.4564, 0.4189], ["Y", 0.3151, 0.6222, 0.6912], ["O", 0.6995, 0.5114, 0.5805], ["O", 0.0894, 0.8376, 0.8396], ["N", 0.7548, 0.5279, 0.8799], ["O", 0.9515, 0.9578, 0.254], ["Y", 0.9801, 0.236, 0.3495], ["O", 0.6345, 0.9182, 0.7912], ["O", 0.5494, 0.7842, 0.6854], ["O", 0.0001, 0.6426, 0.5187], ["Y", 0.9434, 0.3246, 0.7151], ["O", 0.1138, 0.8519, 0.5972], ["O", 0.2618, 0.7899, 0.6901], ["Y", 0.5338, 0.4319, 0.8422], ["Y", 0.7159, 0.2215, 0.2742], ["N", 0.1762, 0.3821, 0.7183], ["Y", 0.6171, 0.33, 0.3869], ["O", 0.2765, 0.1658, 0.2187], ["Y", 0.297, 0.348, 0.4161], ["N", 0.8267, 0.3135, 0.359], ["N", 0.5962, 0.7014, 0.2875], ["Y", 0.445, 0.2097, 0.7399], ["Y", 0.6412, 0.0546, 0.3965], ["N", 0.8323, 0.6432, 0.342], ["Y", 0.367, 0.5273, 0.2929], ["Y", 0.0074, 0.8776, 0.3241], ["O", 0.5246, 0.6143, 0.5463], ["O", 0.346, 0.5185, 0.6236], ["O", 0.5944, 0.991, 0.2516], ["N", 0.8213, 0.7247, 0.6687], ["Y", 0.3935, 0.8872, 0.2981], ["Y", 0.0831, 0.1341, 0.7541], ["O", 0.1819, 0.264, 0.3122], ["Y", 0.148, 0.7384, 0.773], ["O", 0.5379, 0.1474, 0.4397], ["Y", 0.9232, 0.1624, 0.5419], ["Y", 0.5369, 0.0931, 0.5226], ["Y", 0.6289, 0.6538, 0.3783], ["O", 0.4235, 0.8691, 0.3842], ["O", 0.9209, 0.9546, 0.7973], ["O", 0.5271, 0.4016, 0.6779], ["Y", 0.4768, 0.9215, 0.7405], ["Y", 0.355, 0.1823, 0.3019], ["O", 0.2272, 0.6301, 0.3121], ["Y", 0.225, 0.7814, 0.5331], ["O", 0.0453, 0.9048, 0.4088], ["N", 0.8283, 0.4586, 0.25], ["Y", 0.6277, 0.2974, 0.6244], ["Y", 0.6005, 0.4979, 0.5005], ["Y", 0.7695, 0.5295, 0.7285], ["O", 0.5119, 0.4133, 0.3042], ["Y", 0.2886, 0.0318, 0.8507], ["Y", 0.2729, 0.3017, 0.6502], ["O", 0.2894, 0.2122, 0.8013], ["N", 0.9655, 0.5148, 0.7697], ["N", 0.2204, 0.4322, 0.2178], ["O", 0.4185, 0.9132, 0.8802], ["O", 0.8555, 0.4447, 0.6615], ["N", 0.7358, 0.7394, 0.4583], ["O", 0.3958, 0.5588, 0.377], ["O", 0.9009, 0.1871, 0.2678], ["Y", 0.3007, 0.9905, 0.4045], ["Y", 0.6166, 0.8269, 0.5171], ["O", 0.1141, 0.3934, 0.4098], ["Y", 0.0846, 0.1856, 0.2347], ["O", 0.7139, 0.6555, 0.7854], ["N", 0.4243, 0.1692, 0.5789], ["Y", 0.9181, 0.6884, 0.4445], ["Y", 0.6591, 0.9979, 0.632], ["Y", 0.9594, 0.9632, 0.6306], ["O", 0.3995, 0.5285, 0.8509], ["O", 0.7267, 0.1755, 0.8763], ["Y", 0.2314, 0.1329, 0.528], ["N", 0.5256, 0.1335, 0.3262], ["O", 0.7193, 0.8432, 0.881], ["Y", 0.8564, 0.7607, 0.8505], ["N", 0.7375, 0.0427, 0.4729], ["N", 0.7763, 0.9257, 0.5808], ["N", 0.6354, 0.351, 0.785], ["O", 0.0545, 0.6155, 0.4081], ["O", 0.0443, 0.3899, 0.5287], ["Y", 0.8122, 0.3849, 0.8346], ["Y", 0.2675, 0.6427, 0.4019], ["Y", 0.4918, 0.7554, 0.8495], ["Y", 0.7508, 0.8399, 0.734], ["O", 0.765, 0.4533, 0.457], ["Y", 0.8112, 0.0469, 0.8411], ["Y", 0.3094, 0.9901, 0.6415], ["N", 0.1152, 0.1765, 0.59], ["N", 0.3193, 0.6836, 0.7822], ["H", 0.2687, 0.0847, 0.2014], ["H", 0.1655, 0.4843, 0.2198], ["H", 0.2833, 0.4736, 0.1861], ["H", 0.8763, 0.467, 0.2149], ["H", 0.4042, 0.9016, 0.9175], ["H", 0.6286, 0.1195, 0.8856], ["H", 0.5017, 0.2422, 0.9201], ["H", 0.7734, 0.524, 0.9188]]}, "definitions": "The barrier for holes is the channel's valence edge less the insulator's, and that for electrons is the insulator's conduction edge less the channel's. By our own rule, the glass's valence edge passes over one filled level for every 20 anions, which in oxides usually puts it 0.2 to 0.7 eV under the highest, and with nitrogen can put it further. Its conduction edge passes over up to as many empty levels that are spread over fewer than ten atoms.", "notes_on_the_results": {"caveats": ["Half or more of this design's stacks partly crystallised, so its mean barriers aren't those of a wholly amorphous insulator."], "why_null": "Most of this design's stacks have no gap, so charge can cross their interfaces and pin the line-up. The mean barriers are left null, as are those of each stack with no gap."}, "run_times": ["r²SCAN and HSE06 on the channel in our DFT code, 2 runs (3 to 12 atoms): 8 to 30 s each on 16 vCPUs (AMD EPYC, Intel Xeon).", "melt, quench and vibrations of the glass with PET-MAD, 6 runs (99 atoms): 997 to 1,136 s each on 4 vCPUs (Intel Xeon).", "r²SCAN relaxation of the glass in our DFT code, 6 runs (99 atoms): 90 to 743 s each on 16 vCPUs (AMD EPYC).", "levels of the glass in our DFT code, once with HSE06 and twice with dielectric-dependent PBE0, 6 runs (99 atoms): 201 to 365 s each on 16 vCPUs (AMD EPYC).", "melt and quench of the film with PET-MAD, 16 runs (122 atoms): 657 to 1,640 s each on 4 vCPUs (AMD EPYC, Intel Xeon).", "relaxation of the sheet on the film with PET-MAD and D3, 16 runs (158 atoms): 178 to 999 s each on 4 vCPUs (AMD EPYC, Intel Xeon).", "r²SCAN+rVV10 relaxation of the stack in our DFT code, 16 runs (158 atoms): 54 to 138 s each on 16 vCPUs (AMD EPYC, Intel Xeon)."]}